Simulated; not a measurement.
{"formula": "EuGdAl3O7", "space_group": "P2_1", "property": "Mössbauer parameters", "of": {"nucleus": "151Eu"}, "method": {"name": "r²SCAN", "program": "dft", "known_error": "In our tests its isomer shifts missed 26 measured ones by 1.3 mm/s on average, of a range of 14."}, "notes": ["The parameters are for atoms at rest. Velocities are for the γ ray of 21.54 keV. The coupling is eQVzz, for the ground level's tabulated quadrupole moment Q of +903 mb (Stone, IAEA, INDC(NDS)-0833, 2021).", "The isomer shift is against EuF₃, from the density at the nucleus by a straight line that is fitted to the measured shifts of 26 sites. It spreads the shifts of Eu(II) about half as widely again as they are measured. For Eu(III) it has held only in oxides and a fluoride. Beside Cl and Br, r²SCAN left that ion partly divalent, and its shift 4 mm/s too low. We haven't compared this nucleus's calculated couplings with measured ones.", "Spin–orbit coupling is left out, which can move the gradients at and beside Eu and Gd. In our tests it moved some heavy elements' by next to nothing, and Bi's in Bi₂Se₃ by over half.", "The gradients are those of the magnetic state, whose order, uneven filling of the orbitals or slight distortion can give a site a gradient or an asymmetry that the structure's symmetry forbids.", "The remaining notes are on the crystal's structure and ground state.", "r²SCAN can make the volume of a compound of divalent Eu 5% too small.", "r²SCAN puts europium's filled 4f states too high, so the real gap may be much wider than r²SCAN's.", "r²SCAN can choose the wrong magnetic order, or give one to a crystal that really has none."], "values": {"sites": {"Eu": {"isomer_shift_mm_per_s": -13.4, "quadrupole_coupling_mm_per_s": -25.71, "Vzz_1e21_V_per_m2": -20.5, "asymmetry": 0.19, "Vzz_axis": "at 46° to its shortest bond (to O)"}}}, "structure": {"cell": {"a": 5.129, "b": 7.788, "c": 7.82, "beta": 90.61}, "sites": [["Eu", "2a", 0.0094, 0, 0.0863], ["Gd", "2a", 0.0105, 0.3274, 0.4063], ["Al", "2a", 0.4591, 0.522, 0.5971], ["Al", "2a", 0.4628, 0.8087, 0.8833], ["Al", "2a", 0.4966, 0.1648, 0.7461], ["O", "2a", 0.2011, 0.3051, 0.1345], ["O", "2a", 0.203, 0.0227, 0.41], ["O", "2a", 0.2884, 0.5797, 0.4071], ["O", "2a", 0.2978, 0.9978, 0.8194], ["O", "2a", 0.3087, 0.3239, 0.6421], ["O", "2a", 0.3176, 0.6651, 0.7395], ["O", "2a", 0.3325, 0.757, 0.0829]], "relaxed_in": "r²SCAN", "starting_structure": "a guess, made by putting other elements into another crystal's structure, and relaxing or resizing it with learned potentials"}, "ground_state": {"method": "r²SCAN", "program": "dft", "energy_above_hull_meV_per_atom": 8, "magnetic_order": "ferrimagnetic"}, "notes_on_the_results": {"notes": ["No hyperfine field is given, since in our tests at Eu and Gd its contact part was 3 to 8 times the whole measured field."]}, "run_times": {"this_property": ["r²SCAN single point with electric field gradients, with its SCF unconverged (24 atoms, 300 k-points, spin-polarised): 13 min on 16 vCPUs (Intel Xeon).", "r²SCAN single point with electric field gradients (24 atoms, 300 k-points, spin-polarised): 5.5 min on 16 vCPUs (Intel Xeon).", "Together these used 4.9 vCPU-hours."]}}